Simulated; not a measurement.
{"formula": "K2AlF5", "space_group": "P4/mmm", "property": "spin–orbit splittings at the band edges", "method": {"name": "r²SCAN with spin–orbit coupling", "program": "dft", "known_error": "In our tests on 11 semiconductors with no atom heavier than tellurium, r²SCAN's split-off energies were typically 5% under the measured ones (in Carrier and Wei, arXiv:cond-mat/0403409), while its gaps are usually too narrow, and its spin splittings have had only one test against measurement (Sakano et al., arXiv:1205.3005)."}, "notes": ["The bands, and so the gap, were made self-consistent with spin–orbit coupling, with no atom moved.", "The crystal has an inversion, which with time reversal keeps every level twofold, so no band's spins are split.", "The remaining notes are on the crystal's structure and ground state.", "A real form can lie above another if it is made at high pressure or temperature. DFT can also misrank two forms, as r²SCAN puts rutile above anatase, and hcp Co above bcc.", "The gap of a halide in r²SCAN is typically 25 to 35% too narrow, by our tests."], "caution": "The crystal's structure or ground state is in some doubt; see the notes after the results.", "values": {"r²SCAN_gap_without_the_coupling_eV": 7.44, "r²SCAN_gap_with_the_coupling_eV": 7.44, "valence_top_at": "Z", "conduction_bottom_at": "Γ", "valence_spin_splitting_meV": 0, "valence_spin_splitting_coefficient_α_eV_Å": 0, "conduction_spin_splitting_meV": 0, "conduction_spin_splitting_coefficient_α_eV_Å": 0}, "structure": {"cell": {"a": 5.901, "c": 3.69}, "sites": [["K", "2e", 0, 0.5, 0.5], ["Al", "1a", 0, 0, 0], ["F", "1b", 0, 0, 0.5], ["F", "4j", 0.2142, 0.2142, 0]], "relaxed_in": "r²SCAN", "starting_structure": "a measured one from the Crystallography Open Database"}, "ground_state": {"method": "r²SCAN", "program": "dft", "energy_above_hull_meV_per_atom": 10, "magnetic_order": "none"}, "notes_on_the_results": {"notes": ["Without the coupling, neither edge is a threefold level that lies clear of the other bands, so no split-off energy is given.", "The remaining notes are on the crystal's structure and ground state.", "The crystal lies 10 meV per atom above another structure of this formula, one built by analogy with a form of K₂FeF₅, in space group Pnma."]}, "run_times": {"this_property": ["r²SCAN+SOC single point with band energies (8 atoms, 72 k-points, with a search for the band edges over many further k-points): 6 s on 16 vCPUs (AMD EPYC)."]}}